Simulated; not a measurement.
{"formula": "ZnS", "space_group": "F-43m", "property": "relaxed structure and formation energy", "method": {"name": "r²SCAN", "program": "dft", "known_error": "On compounds other than oxides and halides in our tests, it missed measured formation enthalpies by 0.06 eV per atom and volumes by 1.6% on average. Its competing phases and elements may have used one too. Put on one zero, their energies agreed within 0.13 meV per atom in nine of ten, but about one magnetic run in fifty ended in another state."}, "notes": ["A learned potential took the relaxation's first steps, and DFT finished it. No distortion of lower symmetry was looked for, except any that an order of spins or orbitals brings, so the crystal may be unstable against one.", "The hull is built from a list of measured and predicted phases of these elements, in the same method. Most of those were relaxed by a learned potential and then loosely by DFT, which in a few left the potential's cell as it was.", "The formation energy is relative to hcp Zn and orthorhombic S₈.", "The gap in r²SCAN is typically 20 to 30% too narrow, by our tests."], "values": {"formation_energy_eV_per_atom": -0.982, "energy_above_hull_meV_per_atom": 0, "cohesive_energy_eV_per_atom": 3.19, "band_gap_eV": 2.7, "gap_is_direct": true, "least_direct_gap_eV": 2.7, "density_g_per_cm3": 4.13, "volume_Å3_per_atom": 19.57, "magnetic_order": "none", "dimensions_of_bonding": 3, "is_polar": false, "nearest_neighbours_Å": {"Zn–S": 2.33}, "neighbours": {"Zn": "4 S at 2.33 Å [ZnS₄ tetrahedron]", "S": "4 Zn at 2.33 Å"}, "shortest_distances_of_other_pairs_Å": {"Zn–Zn": 3.81}, "lowest_mixture_of_other_formulas": [{"formula": "ZnS2", "space_group": "Pa-3", "share_of_atoms": 0.75, "formation_energy_eV_per_atom": -0.51, "structure_is_from": "the Materials Project"}, {"formula": "Zn", "share_of_atoms": 0.25}], "energy_above_that_mixture_meV_per_atom": -599}, "measured": ["Measured at an unlisted temperature: a = 5.409 Å (Skinner, American Mineralogist 46, 1399, 1961; COD 9000107). The relaxed volume is 1.1% smaller.", "The measured enthalpy of formation is −1.07 ± 0.021 eV per atom, at 298 K, by oxide melt solution calorimetry, taken here to be of the form with space group F-43m (Deore and Navrotsky, American Mineralogist, 2006).", "The measured band gap is 3.85 eV, at 19 K, taken here to be of the form with space group F-43m (quoted by Cardona et al., arXiv:0911.5022, 2009).", "The measured binding energy of the exciton is 0.04 eV (quoted by Chen et al., Nano Letters, 2010).", "The measured zero-point shift of the gap is −105 meV, from the gap's dependence on isotopic mass, by photoluminescence, on single crystals (Manjón et al., arXiv:cond-mat/0410257, 2004).", "Another published value of the zero-point shift of the gap is −78 meV, from extrapolating the gap's dependence on temperature (quoted by Miglio et al., arXiv:2011.12765, 2020).", "The measured spin–orbit splitting of the valence-band top is 0.067 eV (quoted by Cardona et al., arXiv:0911.5022, 2009).", "The measured electron mass is 0.2 mₑ, a band-edge mass, corrected for polaron coupling, by cyclotron resonance (Imanaka and Miura, Physical Review B, 1994).", "The measured bulk modulus is 76.9 GPa (quoted by Cardona et al., arXiv:0911.5022, 2009).", "The measured slope of the bulk modulus with pressure is 4.4 (quoted by Cardona et al., arXiv:0911.5022, 2009).", "The measured isotropic shear modulus is 30.9 GPa (quoted by Toher et al., arXiv:1611.05714, 2016).", "The measured isotropic Young's modulus is 87.6 GPa, on a polycrystal (Williangham et al., 1983).", "The measured isotropic Poisson's ratio is 0.318, on a polycrystal (Williangham et al., 1983).", "The measured hardness is 1.75 GPa, a Knoop hardness (quoted by Ogawa et al., Sensors, 2025).", "The measured longitudinal speed of sound is 5.4 km/s, from the elastic moduli and density (assessed by Schmitt, Treatise on Geophysics, 2015).", "The measured transverse speed of sound is 2.78 km/s, from the shear modulus and density (assessed by Schmitt, Treatise on Geophysics, 2015).", "The measured Debye temperature is 339 K, from the low-temperature heat capacity (Birch, Journal of Physics C: Solid State Physics, 1975).", "The measured pressure of the first change of structure is 15 GPa, to the rocksalt structure, by optical absorption, on a bulk sample (quoted by Somakumar et al., arXiv:2404.12665, 2024).", "The measured heat capacity is 22.88 J/(K·mol of atoms), at 298 K (assessed by Robie and Hemingway, U.S. Geological Survey Bulletin 2131, 1995).", "The measured standard entropy is 29.35 J/(K·mol of atoms), at 298 K (assessed by Robie and Hemingway, U.S. Geological Survey Bulletin 2131, 1995).", "The measured linear thermal expansion is 6.71 × 10⁻⁶/K, at 300 K (quoted by Adachi, Properties of Semiconductor Alloys, 2009).", "The measured thermal conductivity of the lattice is 27 W/(m K), at 300 K (quoted by Toher et al., arXiv:1407.7789, 2014).", "The measured highest Raman-active phonon that isn't an LO mode is 278 cm⁻¹, at 16 K, by Raman scattering (Serrano et al., Physical Review B, 2004).", "The measured static permittivity is 8.37, at 300 K (quoted by Li, Journal of Physical and Chemical Reference Data, 1984).", "The measured electronic permittivity is 5.13 (quoted by Faghaninia et al., Physical Chemistry Chemical Physics, 2016).", "The measured refractive index is 2.265, for light of 2,000 nm, by minimum deviation in a prism, on a natural single crystal (Bond, Journal of Applied Physics, 1965).", "The measured isotropic chemical shift of its S atoms is −236.5 ppm, relative to liquid CS₂, by ³³S NMR (quoted by Pallister et al., CrystEngComm, 2013).", "The measured elastic constants are C₁₁ = 104.6 GPa, C₁₂ = 65.3 GPa and C₄₄ = 46.1 GPa, at room temperature, on a single crystal (quoted by Yousefpour and Bhattacharya, arXiv:2612.09144, 2026).", "A measured enthalpy of formation is usually for about 298 K, and from the elements in their standard states. It includes zero-point motion and the heat that the compound and its elements take up from 0 K, which a calculated formation energy leaves out.", "A measured gap includes the effects of vibrations and of spin–orbit coupling, which usually narrow it, and an optical one is lower again by the exciton's binding. Where the gap is indirect, a value that isn't said to be direct or indirect may be the lowest direct gap.", "Measured: band gap 3.68 eV (zincblende, 300 K).", "Measured: band gap 3.8 eV (sphalerite, p-type).", "Measured: band gap 3.6 eV (sphalerite, at Γ).", "Measured: band gap 3.66 eV (β).", "Measured: band gap 3.8 eV (cubic, single crystal).", "Measured: cohesive energy 609 kJ/mol (zinc blende).", "Measured: cohesive energy 3.11 eV per atom (zincblende).", "Measured: density 4.08 g/cm³ (zincblende, theoretical (fully dense)).", "Measured: density 4.1 g/cm³ (zinc blende, average for mineral).", "Measured: density 4.09 g/cm³ (β, 300 K).", "Measured: formation enthalpy -206 kJ/mol (zincblende, 298.15 K).", "Measured: formation enthalpy -206.1 kJ/mol.", "Measured: formation enthalpy -205.98 kJ/mol (298 K, more stable of two crystalline forms).", "Measured: volume 19.78 Å³/atom (diffraction).", "Measured: volume 19.09 Å³/atom (diffraction)."], "structure": {"cell": {"a": 5.39}, "sites": [["Zn", "4a", 0, 0, 0], ["S", "4c", 0.25, 0.25, 0.25]], "relaxed_in": "r²SCAN", "before_relaxation": {"source": "a measured one from the Crystallography Open Database", "space_group": "F-43m", "cell": {"a": 5.409}, "sites": [["Zn", "4a", 0, 0, 0], ["S", "4c", 0.25, 0.25, 0.25]]}}, "notes_on_the_results": {"notes": ["Through its 4 S, Zn shares corners with 12 Zn (Zn–S–Zn 109°).", "Another structure of this formula, a measured one (COD 2310814) in space group R3m, is level with the crystal, and has nearly the same volume.", "The relaxed crystal is itself among the listed phases, one from the Materials Project, and the Materials Project or the COD lists a sample in its space group.", "No moments survive from a start with parallel spins.", "The band gap is direct, at Γ."]}, "run_times": {"relaxation_and_ground_state": ["r²SCAN single point, 2 runs (2 atoms): 5 s (6×6×6 k-mesh, spin-polarised) and 5 s (1,024 k-points) on 4 vCPUs (Intel Xeon).", "r²SCAN relaxation (2 atoms, 6×6×6 k-mesh, 4 steps): 4 s on 4 vCPUs (Intel Xeon).", "r²SCAN single point with band energies, 2 runs (2 atoms, 6×6×6 k-mesh): 4 s (bands at 2 k-points) and 5 s (bands at 68 k-points) on 4 vCPUs (Intel Xeon).", "Together these used 92 vCPU-seconds."]}}